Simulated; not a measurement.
{"formula": "Ti5Zn", "space_group": "P-62m", "property": "Bader charges", "method": {"name": "r²SCAN, with Bader's analysis of the density", "program": "our DFT code", "known_error": "In our tests on over 100 crystals, our DFT code's and VASP's mean charges of an element differed by 0.01 e in the median, and by about 0.3 e at most, in perchlorates, where our DFT code's match a calculation with all the electrons."}, "notes": ["Sites are numbered by element in the order of the structure's list, and are given only where an element's atoms differ by 0.05 e or more.", "A Bader charge is not an oxidation state: in a salt it's usually smaller, and in an alloy it also counts how the atoms share the space.", "Our own script averages the atoms' charges, and gives any maximum of the density on a bond between two like atoms of a non-metal or metalloid to those atoms.", "Electrons between the atoms, as in an electride, count as an atom's unless the density has a maximum there."], "caution": "The crystal's structure or ground state is in some doubt; see the notes after the results.", "structure": {"cell": {"a": 4.982, "c": 4.64}, "sites": [["Ti", "2c", "1/3", "2/3", 0], ["Ti", "3g", 0.3183, 0, 0.5], ["Zn", "1a", 0, 0, 0]], "relaxed_in": "r²SCAN", "starting_structure": "a calculated one from the Open Quantum Materials Database"}, "values": {"mean_charges_e": {"Ti": 0.24, "Zn": -1.22}, "charges_of_unlike_sites_e": {"Ti1": 0.32, "Ti2": 0.19}, "mean_basin_volumes_Å3": {"Ti": 16.0, "Zn": 19.8}}, "ground_state": {"method": "r²SCAN", "program": "our DFT code", "energy_above_hull_meV_per_atom": 57, "magnetic_order": "ferromagnetic", "kind_of_order_is_decided_in_this_method": false}, "notes_on_the_results": {"notes": ["The remaining notes are on the crystal's structure and ground state.", "The magnetic order is undecided, since the lowest states are too close to rank with confidence. DFT often gives a metal weak moments that the real one lacks, so this one's may not be real."]}, "run_times": {"this_property": ["Our DFT code, r²SCAN single point with Bader charges (6 atoms, 1,100 k-points, spin-polarised): 2.4 min on 4 vCPUs (Intel Xeon)."]}}